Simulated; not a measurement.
{"formula": "Sr2Al2O5", "space_group": "Ima2", "property": "surface energy and band edges", "of": {"face": "(1 0 0)", "terminations": ["O, with Al at 0.11 Å beneath it as cut", "Sr, with O at 0.44 Å beneath it as cut"]}, "method": {"name": "r²SCAN on a slab", "program": "dft"}, "notes": ["The cut breaks 26.6 Sr–O (2.52 to 2.59 Å) and 6.6 Al–O (2.12 Å) bonds per nm², for the two new faces together.", "The slab's two sides differ, so its energy and stress are their means, and any pair of numbers is in the order of the terminations.", "The slab is bare and stoichiometric. A learned potential (PET-OMat) chose its cut.", "The remaining notes are on the crystal's structure and ground state.", "The gap in r²SCAN is typically 20 to 30% too narrow, by our tests."], "caution": "Some of these results are doubtful; see the notes after them.", "structure": {"cell": {"a": 14.867, "b": 5.547, "c": 5.423}, "sites": [["Sr", "8c", 0.1116, 0.0122, 0], ["Al", "4a", 0, 0, 0.4963], ["Al", "4b", 0.25, 0.572, 0.0237], ["O", "4b", 0.25, 0.6739, 0.33], ["O", "8c", 0.0072, 0.7478, 0.2474], ["O", "8c", 0.1414, 0.0489, 0.4858]], "relaxed_in": "r²SCAN", "starting_structure": "a calculated one from the Alexandria database", "slab": {"atoms": 54, "thickness_A": 22.3, "surface_cell": {"a": 5.42, "b": 5.55, "gamma": 90.0}}}, "values": {"mean_surface_energy_J_per_m2": null, "ionisation_energy_eV": null, "electron_affinity_eV": null}, "ground_state": {"method": "r²SCAN", "program": "dft", "energy_above_hull_meV_per_atom": 52, "magnetic_order": "none"}, "notes_on_the_results": {"notes": ["As cut, the slab has an electric field inside, from a polar cut or from charge that passes between its sides, and it wasn't relaxed. Another termination of this face needn't have one. Such a field tilts a slab's levels, and makes its energy depend on its thickness. So its figures are unreliable, and none is given as a value."], "on_the_method": {"known_error": "None applies, since it gives no value."}}, "run_times": {"this_property": ["The learned potential PET-OMat, first guess at the structure, which DFT may not use (18 atoms): 10 s on 4 vCPUs (AMD EPYC).", "The learned potential PET-OMat, screening and relaxations of candidate slabs, 5 runs (at most 128 atoms): from 1.7 min (1 face) to 7.9 min (12 faces) on 16 vCPUs, summing to 18 min.", "r²SCAN single point, 18 runs: from 20 s (72 atoms, 4 k-points, cell with vacuum) to 5.1 min (36 atoms, 455 k-points) on 16 vCPUs, summing to 37 min.", "r²SCAN single point, 3 runs (18 atoms): from 15 s (4×4×4 k-mesh) to 24 s (60 k-points) on 4 vCPUs (AMD EPYC), summing to 58 s.", "r²SCAN single point, 3 runs: from 21 s (36 atoms, 30 k-points) to 2.7 min (18 atoms, 900 k-points) on 4 vCPUs (Intel Xeon), summing to 3.5 min.", "r²SCAN single point (72 atoms, 6 k-points, cell with vacuum): 29 s on 16 vCPUs (AMD EPYC).", "r²SCAN relaxation in a fixed cell (72 atoms, 4 k-points, cell with vacuum, 6 steps): 86 s on 4 vCPUs (Intel Xeon 6975P-C).", "r²SCAN relaxation in a fixed cell (108 atoms, 4 k-points, cell with vacuum, 8 steps): 2.5 min on 16 vCPUs (Intel Xeon).", "r²SCAN single point with band energies (108 atoms, 6 k-points, bands at 17 k-points, cell with vacuum): 1.9 min on 16 vCPUs (AMD EPYC).", "r²SCAN single point with band energies, 2 runs (18 atoms, 32 k-points, bands at 1 k-point): 8 to 12 s each on 4 vCPUs (AMD EPYC).", "HSE06 single point (18 atoms, 32 k-points): 20 s on 16 vCPUs (Intel Xeon).", "HSE06 single point (72 atoms, 4 k-points, cell with vacuum): 69 s on 16 vCPUs (AMD EPYC).", "Together these used 17 vCPU-hours.", "These runs were for 6 cuts of its faces together."]}}